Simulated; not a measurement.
{"title": "CH₃Cl breaking its C–Cl bond, on bare amorphous Al₂O₃", "sort": "an etchant's dissociation", "process": "chemical etching, by neutral molecules or atoms in a vacuum, with no ions, light or solvent", "equation": "the surface + CH₃Cl(g) → CH₃ (on 1 O) + Cl (on 1 Al), with the surface's O50–Al88 and O56–Al88 formed, and O67–Al75 parted", "notation": "A star marks an atom that is bound to the rest of the solid, a dot a dangling bond, and (g) one molecule or atom in the gas.", "surface": "bare amorphous Al₂O₃.", "molecules": ["CH₃Cl, chloromethane"], "series": [{"series": "A molecule breaks one of its bonds on a bare surface (the surface: bare amorphous Al₂O₃)", "what_changes": "the etchant", "here": "CH₃Cl"}, {"series": "A molecule breaks one of its bonds on a bare surface (the etchant: CH₃Cl)", "what_changes": "the surface and its site", "here": "bare amorphous Al₂O₃"}], "method": {"slab": "The slab was cut from a glass that the learned potential PET-MAD-S 1.6 quenched from the melt, and that r²SCAN+rVV10 relaxed to zero stress. Its lower part is held, and carries three split water molecules. That potential placed the water, and annealed the slab, and r²SCAN+rVV10 then chose among several forms. For this record DFT relaxed all but the 52 held atoms of the slab's 99 (Al₃₆H₆O₅₇), in a periodic cell of 10.36 by 10.70 Å at 90° (1.11 nm²) that is 27.5 Å high. The cell's sides and the held atoms' places were set beforehand, with our DFT code, another plane-wave PAW code.", "dft": "Plane-wave PAW DFT in VASP 6.6.1, with a cutoff of 500 eV, the Γ point alone, Gaussian smearing of 0.01 eV and a dipole correction. Each gas is one molecule in a box, at the same cutoff. The PAW datasets are VASP's Al, C_GW_new, Cl_h, H_GW and O_GW_new, whose projectors are applied in real space on slabs. Structures were converged on r²SCAN+rVV10's own forces, to 0.03 eV/Å unless a doubt says otherwise, by our optimiser, in which a learned potential only chooses the next point. Each energy is then a single point from a fresh start, with its total moment held at a whole number. Where a closed shell on a slab had orbitals that polarise easily, or a narrow gap, a start with opposed moments was tried too, and a triplet if that won, if the gap was narrow or, in r²SCAN+rVV10, if one atom had filled and empty levels close together. A molecule with a small gap was tried at other total moments. Other methods began from r²SCAN+rVV10's moments, and on a slab kept an open shell's total. The lowest state is given, and that search can miss a lower one. The values in HSE06-D3(BJ), rev-vdW-DF2 and RPBE are such single points on r²SCAN+rVV10's structures, and not those methods' own minima or saddles. RPBE has no dispersion term, so can put a state that dispersion binds, as it does a large adsorbed molecule, far too high. Short launches in RPBE start each run, seed its spins, and print the charges of r²SCAN+rVV10's orbitals, which they then hold still. Their energies and forces, of which VASP can warn, aren't used. HSE06's exact exchange is on VASP's coarser grid (PRECFOCK = Fast), which by an estimate puts about 1% of such cases off by 0.02 to 0.05 eV, or over 10% of a small value.", "search": "Paths were searched with the potential PET-MAD (PET-MAD-S 1.6, learned from r²SCAN without spin), with D3(BJ) added. From 16 choices of reacting atoms it relaxed 160 poses with the bonds half made, tried to climb from 21 of them to saddles, and drove the bonds from 10 other starts, and found 27 paths, repeats included. 5 of the lowest paths were then tried in DFT. The record gives one that runs downhill from the gas if there is one, and otherwise the lowest, preferring those without side reactions. Each saddle has a negative curvature in DFT, and was followed down on both sides. A lower path, or another reaction altogether, may exist. Any barrier between the gas and the path's start wasn't searched for in DFT. Beside those counts, a second search from 40 new starts, with another learned potential, offered DFT two further paths. The lowest product was sought from poses of the whole gas, and then by 200 relaxations in another learned potential, with the fragments set down at random sites or as in like cases' products. DFT relaxed 3 of the forms that those searches gave. The times that are listed leave out those searches' runs on the potentials.", "zero_point_terms": "They are harmonic, from the vibrations of 11 atoms at and around the reacting bonds, with all the others held. DFT's are from central differences of 0.03 Å, which soften the turning of an X–H, so that a free H₂'s or HF's reads up to about 200i cm⁻¹. "}, "known_errors": ["This sort of step hasn't been checked against measurements. Where 17 saddles from the same search were set against experiments, mostly for small molecules on silicon and metals, r²SCAN+rVV10's energy from the gas was off by 0.38 eV on average (70% of their mean size), and too low in 16. These checks, and any counts of repeated searches, are from calculations in our DFT code, another code. The quickest 26 of 28 steps that were searched afresh in both codes had the same sort of outcome, though in one a search found only a part of the path. Their r²SCAN+rVV10 barriers and other energies differed by a mean 0.018 eV (under 2%), and by at most 0.05 eV but for two reaction energies (0.13 and 0.28 eV), whose searches probably found different products. The other 2 weren't compared.", "In a random 44 steps with a whole barrier, a harder search from another seed moved that by a mean 0.04 eV (3%), and lowered no highest saddle by over 0.05 eV, but in two it found only a barrier 0.3 or 0.5 eV (5 or 48%) higher. Of eight with a partial or stray path, it lowered one by 1.05 eV (75% of those barriers' mean). Of 11 with no barrier, it gave a saddle in one. ", "Energies are electronic ones, extrapolated to no smearing, with no zero-point, thermal or entropy terms and no spin–orbit coupling. They hold for this slab and coverage, and the slab's size wasn't varied for this case.", "The usual search tries only some starts, at nearby pairs of sites, so for a dissociation it can miss a much easier route, such as an attack from another side or by a farther atom."], "doubts": ["This is one patch of 1.1 nm² of one glass, whose sites differ from each other and from other patches'."], "reacting_bonds": {"mechanism_searched": "One C–Cl bond parts. The halves were drawn towards open atoms of the surface, but are free to end anywhere, or to part further.", "site_and_mechanism": "with Cl drawn to Al and C to O", "bonds_to_break": ["Cl104–C100"], "pairs_that_the_search_drew_together": ["Al75–Cl104", "O77–C100"]}, "outcome": "One saddle was found on the path. The lowest product found with no other bond of the gas parted is another form of CH₃ (on 1 O) + Cl (on 1 Al).", "values": [{"quantity": "barrier", "definition": "The energy of the saddle less that of the adsorbed complex. The path itself starts 0.34 eV above the latter, and no barrier between those two was calculated.", "eV": {"r²SCAN+rVV10": 0.97, "HSE06-D3(BJ)": 1.19, "rev-vdW-DF2": 0.77, "RPBE": 0.93}, "agreement": "The slab's 3 methods with dispersion span 0.42 eV, or 43% of r²SCAN+rVV10's value.", "zero_point_term_to_add_eV": {"r²SCAN+rVV10": -0.06}}, {"quantity": "saddle's energy from the gas", "definition": "The energy of the saddle less that of the reactants apart. It's negative where the saddle lies below the gas's level.", "eV": {"r²SCAN+rVV10": 0.12, "HSE06-D3(BJ)": 0.36, "rev-vdW-DF2": 0.01, "RPBE": 0.68}, "agreement": "The slab's 3 methods with dispersion agree on the sign, and span 0.35 eV, or 292% of r²SCAN+rVV10's value. RPBE, without dispersion, has the same sign as r²SCAN+rVV10.", "zero_point_term_to_add_eV": {"r²SCAN+rVV10": -0.01}}, {"quantity": "reverse barrier", "definition": "The energy of the saddle less that of the path's end.", "eV": {"r²SCAN+rVV10": 1.75, "HSE06-D3(BJ)": 1.99, "rev-vdW-DF2": 1.55, "RPBE": 1.53}, "agreement": "The slab's 3 methods with dispersion span 0.44 eV, or 25% of r²SCAN+rVV10's value.", "zero_point_term_to_add_eV": {"r²SCAN+rVV10": -0.06}}, {"quantity": "adsorption energy", "definition": "The energy of the adsorbed complex less that of the reactants apart. It's negative where the gas binds, before it reacts. Only places near the reacting sites were searched.", "eV": {"r²SCAN+rVV10": -0.85, "HSE06-D3(BJ)": -0.83, "rev-vdW-DF2": -0.77, "RPBE": -0.26}, "agreement": "The slab's 3 methods with dispersion agree on the sign, and span 0.08 eV, or 9% of r²SCAN+rVV10's value. RPBE, without dispersion, has the same sign as r²SCAN+rVV10.", "zero_point_term_to_add_eV": {"r²SCAN+rVV10": 0.04}}, {"quantity": "reaction energy", "definition": "The energy of the path's end less that of the reactants apart. It's negative where the step releases energy. The product is the minimum in which this path ends, and may not be the lowest.", "eV": {"r²SCAN+rVV10": -1.63, "HSE06-D3(BJ)": -1.63, "rev-vdW-DF2": -1.54, "RPBE": -0.86}, "agreement": "The slab's 3 methods with dispersion agree on the sign, and span 0.09 eV, or 6% of r²SCAN+rVV10's value. RPBE, without dispersion, has the same sign as r²SCAN+rVV10.", "zero_point_term_to_add_eV": {"r²SCAN+rVV10": 0.05}}, {"quantity": "reaction energy to the lowest product found", "definition": "The energy of the same bond's splitting, to the lowest product of a separate search over sites and conformers, which a learned potential proposed and DFT relaxed. No path to that product was calculated. This case's series take this value. In it C100 is bonded to H102, H103, H101 and O71; Cl104 is bonded to Al75. The lowest product also has O50–Al88 and O56–Al88 formed, and O67–Al75 parted, which its energy includes.", "eV": {"r²SCAN+rVV10": -2.4, "HSE06-D3(BJ)": -2.38, "rev-vdW-DF2": -2.32, "RPBE": -1.67}, "agreement": "The slab's 3 methods with dispersion agree on the sign, and span 0.08 eV, or 3% of r²SCAN+rVV10's value. RPBE, without dispersion, has the same sign as r²SCAN+rVV10."}], "rate_constants": {"about": "log₁₀ of rates in s⁻¹ over one saddle at one site, by harmonic transition-state theory. Each takes its method's energies, and r²SCAN+rVV10's quantum vibrations of the atoms that the zero-point terms cover, with those under 50 cm⁻¹ raised to that. The spread is that of the methods with dispersion. It isn't the whole error, since tunnelling, other paths, anharmonic motion and the other atoms' entropy are left out. None is given where a barrier is too low for the theory, or from a molecule that the method binds by under 3kT. They haven't been checked against measurements, and aren't rates of growth or etching.", "tables": [{"of": "From the gas over the saddle. It's for a free site and an ideal gas at 1 Torr, and holds while adsorbed molecules mostly desorb again. None is given where they would mostly fill the site.", "rates": [{"celsius": 250, "log10_per_second": {"r²SCAN+rVV10": 0.5, "HSE06-D3(BJ)": -1.8, "rev-vdW-DF2": 1.6, "RPBE": -4.9}, "spread_in_decades": 3.4}, {"celsius": 600, "log10_per_second": {"r²SCAN+rVV10": 1.3, "HSE06-D3(BJ)": -0.1, "rev-vdW-DF2": 1.9, "RPBE": -1.9}, "spread_in_decades": 2.0}]}, {"of": "From the adsorbed complex over the saddle. The molecule can desorb instead, so this doesn't rank gases by how readily they react.", "rates": [{"celsius": 25, "log10_per_second": {"r²SCAN+rVV10": -3.3, "HSE06-D3(BJ)": -7.0, "rev-vdW-DF2": 0.0, "RPBE": -2.7}, "spread_in_decades": 7.0}, {"celsius": 250, "log10_per_second": {"r²SCAN+rVV10": 3.5, "HSE06-D3(BJ)": 1.4, "rev-vdW-DF2": 5.3, "RPBE": 3.8}, "spread_in_decades": 3.9}, {"celsius": 600, "log10_per_second": {"r²SCAN+rVV10": 7.1, "HSE06-D3(BJ)": 5.9, "rev-vdW-DF2": 8.3, "RPBE": null}, "spread_in_decades": 2.4}]}, {"of": "Backwards from the path's end over the saddle. ", "rates": [{"celsius": 25, "log10_per_second": {"r²SCAN+rVV10": -16.5, "HSE06-D3(BJ)": -20.6, "rev-vdW-DF2": -13.1, "RPBE": -12.9}, "spread_in_decades": 7.5}, {"celsius": 250, "log10_per_second": {"r²SCAN+rVV10": -4.1, "HSE06-D3(BJ)": -6.4, "rev-vdW-DF2": -2.2, "RPBE": -2.0}, "spread_in_decades": 4.2}, {"celsius": 600, "log10_per_second": {"r²SCAN+rVV10": 2.6, "HSE06-D3(BJ)": 1.2, "rev-vdW-DF2": 3.7, "RPBE": 3.8}, "spread_in_decades": 2.5}]}]}, "states": {"about": "All of these are r²SCAN+rVV10's, unless a key names another method. An atom's number is its place in the cell, and a bonded neighbour is any atom within about 1.3 times the sum of the covalent radii, which at a saddle can be a mere contact. Energies count from the surface before the step, with any arriving gas far away. An imaginary wavenumber is from DFT's curvature along a direction that the optimiser's model gave, so its size is roughly a lower limit. Stiff vibrations are the harmonic ones above 1300 cm⁻¹, of the atoms around the reacting bonds alone. A slab's gap and edges are those of the whole thin slab at its k-points, surface states and underside included, so they aren't the material's own. Where a molecule has no bound empty level, its LUMO is a state of its box. The dipole is the whole cell's, and is positive where its positive end is on top. Bader's charges are from VASP's smooth valence density, in basins that critic2 found, and in tests lay up to 0.23 e from those of our DFT code (about 6% of Si's, and 10% of H's). ", "in_order": [{"state": "the surface before the step", "is": "a minimum", "bonded_neighbours_Å": {"Al75": "O77 1.69, O90 1.70, O79 1.79, O67 1.87", "O77": "Al84 1.68, Al75 1.69"}, "bader_charges_e": {"Al75": 2.47, "O77": -1.62}, "gap_eV": {"r²SCAN+rVV10": 4.3, "HSE06-D3(BJ)": 5.36}, "band_edges_from_the_vacuum_eV": {"r²SCAN+rVV10": {"highest_filled": -7.2, "lowest_empty": -2.9}, "HSE06-D3(BJ)": {"highest_filled": -8.05, "lowest_empty": -2.69}}, "dipole_e_Å": -0.66}, {"state": "the arriving gas", "is": "a molecule of CH₃Cl", "lengths_Å": {"Cl104–C100": 1.78}, "stiff_vibrations_per_cm": [1367, 1470, 1471, 3061, 3165, 3166], "bonded_neighbours_Å": {"C100": "H101 1.09, H102 1.09, H103 1.09, Cl104 1.78", "Cl104": "C100 1.78"}, "bader_charges_e": {"C100": 0.17, "Cl104": -0.28}, "homo_lumo_gap_eV": {"r²SCAN+rVV10": 7.01, "HSE06-D3(BJ)": 7.53}}, {"state": "the adsorbed complex", "is": "a minimum off the path, the lowest that was found with the gas whole, which may lie at another site", "energy_eV": -0.85, "lengths_Å": {"Cl104–C100": 1.81, "Cl104–Al88": 2.44, "C100–Al88": 3.28}, "stiff_vibrations_per_cm": [1379, 1455, 1468, 3045, 3161, 3187], "bonded_neighbours_Å": {"Al88": "O71 1.68, O82 1.69, O61 1.79, Cl104 2.44", "C100": "H103 1.09, H101 1.09, H102 1.09, Cl104 1.81", "Cl104": "C100 1.81, Al88 2.44"}, "bader_charges_e": {"Al88": 2.46, "C100": 0.03, "Cl104": -0.37, "sum over the atoms from the gas": 0.01}, "gap_eV": {"r²SCAN+rVV10": 4.18, "HSE06-D3(BJ)": 5.24}, "dipole_e_Å": -0.24, "other_bonds_since_the_reactants": "Al88–Cl104 formed"}, {"state": "the path's start", "is": "a minimum", "energy_eV": -0.51, "lengths_Å": {"Cl104–C100": 1.82, "Al75–Cl104": 2.36, "O77–C100": 3.5}, "other_bonds_since_the_reactants": "O67–Al75 parted"}, {"state": "the saddle", "is": "a saddle", "energy_eV": 0.12, "lengths_Å": {"Cl104–C100": 2.38, "Al75–Cl104": 2.26, "O77–C100": 3.19}, "imaginary_wavenumber_per_cm": 360, "stiff_vibrations_per_cm": [1393, 1406, 3097, 3298, 3324], "bonded_neighbours_Å": {"Al75": "O77 1.71, O90 1.73, O79 1.79, Cl104 2.26", "O77": "Al84 1.67, Al75 1.71", "C100": "H102 1.08, H103 1.08, H101 1.08", "Cl104": "Al75 2.26"}, "bader_charges_e": {"Al75": 2.46, "O77": -1.63, "C100": -0.03, "Cl104": -0.63, "sum over the atoms from the gas": -0.1}, "gap_eV": {"r²SCAN+rVV10": 3.16, "HSE06-D3(BJ)": 4.41}, "dipole_e_Å": -0.34, "other_bonds_since_the_reactants": "O67–Al75 parted"}, {"state": "the path's end", "is": "a minimum", "energy_eV": -1.63, "lengths_Å": {"Cl104–C100": 4.3, "Al75–Cl104": 2.1, "O77–C100": 3.86}, "stiff_vibrations_per_cm": [1460, 1477, 1480, 3041, 3136, 3143], "bonded_neighbours_Å": {"Al75": "O90 1.74, O77 1.79, O79 1.82, Cl104 2.10", "O77": "Al84 1.70, Al75 1.79, Al63 2.18", "C100": "H101 1.09, H102 1.09, H103 1.09, O82 1.47", "Cl104": "Al75 2.10"}, "bader_charges_e": {"Al75": 2.46, "O77": -1.66, "C100": 0.41, "Cl104": -0.81, "sum over the atoms from the gas": -0.21}, "gap_eV": {"r²SCAN+rVV10": 3.67, "HSE06-D3(BJ)": 4.71}, "dipole_e_Å": -0.97, "other_bonds_since_the_reactants": "O50–Al88, O56–Al88, Al63–O77 and O82–C100 formed, and Al40–O50 and O67–Al75 parted"}]}, "structures": {"about": "Positions in Å of the reacting groups and the atoms that hold them, with the vacuum along +z. The minima and saddles are r²SCAN+rVV10's. The slab is periodic in its plane, so two bonded atoms may be printed a cell apart.", "the path's start": "Al63 11.00 1.38 13.48; Al75 9.13 2.56 15.46; O77 8.63 0.96 15.28; O79 10.45 2.81 14.31; O82 11.57 -2.59 15.45; Al84 7.86 -0.01 14.15; O90 8.66 4.18 15.44; C100 11.73 1.31 16.86; H101 12.27 0.98 17.75; H102 11.29 0.46 16.33; H103 12.33 1.97 16.24; Cl104 10.36 2.35 17.47", "the saddle": "Al63 11.00 1.38 13.48; Al75 9.36 2.52 15.62; O77 8.67 1.04 15.14; O79 10.53 2.84 14.30; O82 11.56 -2.49 15.55; Al84 7.84 0.01 14.12; O90 8.74 4.13 15.48; C100 11.06 -0.56 16.51; H101 11.06 -0.99 17.50; H102 10.15 -0.53 15.94; H103 12.00 -0.22 16.09; Cl104 10.60 1.64 17.29", "the path's end": "Al63 10.89 1.35 13.65; Al75 9.44 2.64 15.67; O77 9.12 1.06 14.88; O79 10.64 2.94 14.33; O82 11.58 -2.55 15.37; Al84 7.97 0.07 14.12; O90 8.71 4.19 15.34; C100 11.23 -1.73 16.53; H101 11.10 -2.38 17.39; H102 10.29 -1.21 16.33; H103 12.02 -1.00 16.70; Cl104 10.02 2.25 17.65"}, "run_times": ["search for the step's paths with the learned potential PET-MAD and D3(BJ) (104 atoms): 2,270 s on 16 vCPUs (AMD EPYC).", "starts for a second search with the learned potential PET-MAD and D3(BJ) (104 atoms): 523 s on 8 vCPUs (AMD EPYC).", "searches for saddles and their ends with a learned potential, and not DFT (104 atoms): 35 s on one shared H100.", "single points on a second search's paths with the learned potential PET-MAD and D3(BJ) (104 atoms): 146 s on 4 vCPUs (Intel Xeon).", "r²SCAN+rVV10 relaxation in VASP, with the learned potential PET-MAD choosing the steps, 7 runs (99 to 104 atoms): 130 to 643 s each on 32 vCPUs (AMD EPYC, Intel Xeon).", "r²SCAN+rVV10 single point in VASP, after a rough start in RPBE, 10 runs (99 to 104 atoms): 175 to 246 s each on 32 vCPUs (AMD EPYC, Intel Xeon).", "r²SCAN+rVV10 relaxation of a molecule in VASP, with the learned potential PET-MAD choosing the steps (5 atoms): 103 s on 8 vCPUs (AMD EPYC).", "r²SCAN+rVV10 single point of a molecule in VASP, after a rough start in RPBE (5 atoms): 135 s on 8 vCPUs (AMD EPYC).", "r²SCAN+rVV10 search for saddles and their ends in VASP, with the learned potential PET-MAD choosing the steps (104 atoms): 3,935 s on 32 vCPUs (AMD EPYC).", "rev-vdW-DF2 single point in VASP, after a rough start in RPBE, 5 runs (99 to 104 atoms): 136 to 224 s each on 16 vCPUs (AMD EPYC, Intel Xeon).", "RPBE single point in VASP, after a rough start in RPBE, 5 runs (99 to 104 atoms): 97 to 178 s each on 16 vCPUs (AMD EPYC, Intel Xeon).", "HSE06-D3(BJ) single point in VASP, after a rough start in RPBE, 5 runs (99 to 104 atoms): 225 to 401 s each on 32 vCPUs (AMD EPYC, Intel Xeon).", "rev-vdW-DF2 single point of a molecule in VASP, after a rough start in RPBE (5 atoms): 41 s on 8 vCPUs (AMD EPYC).", "RPBE single point of a molecule in VASP, after a rough start in RPBE (5 atoms): 19 s on 8 vCPUs (AMD EPYC).", "HSE06-D3(BJ) single point of a molecule in VASP, after a rough start in RPBE (5 atoms): 31 s on 8 vCPUs (AMD EPYC).", "r²SCAN+rVV10 force constants by finite differences in VASP, 4 runs (99 to 104 atoms): 1,789 to 5,365 s each on 32 vCPUs (AMD EPYC).", "r²SCAN+rVV10 force constants by finite differences in VASP (5 atoms): 600 s on 8 vCPUs (AMD EPYC)."]}